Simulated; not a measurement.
{"formula": "HfNb(PO4)3", "space_group": "R3c", "property": "Seebeck coefficient against doping and temperature", "of": {"carriers": "electrons"}, "method": {"name": "Boltzmann equation at a constant relaxation time, on HSE06's bands with spin–orbit coupling, as our own script fitted them to its levels and r²SCAN's", "program": "The DFT code and BoltzTraP2 26.3.1", "known_error": "In our only tests with gaps over 1 eV in r²SCAN, on three oxides and TiCoSb, whose gaps reach 2.2 eV, it fell short of all 14 measured coefficients, typically by a third."}, "notes": ["BoltzTraP2 interpolated the bands from 41 k-points that symmetry leaves distinct, and misses further points near the edges by about 1 meV.", "Each mass is that of one parabolic band with as many electrons and the same conductivity or Seebeck coefficient.", "The values without an axis are for grains of all orientations side by side.", "While one sign of carrier conducts, the coefficient depends on how the relaxation time changes with energy, and not on its length. The second set of values has scattering in proportion to the density of states, which in doped crystals missed measurements by more, nearly always falling short, and sometimes had the wrong sign.", "The highest power factor is sought among the dopings of 10¹⁷ to 10²¹ per cm³ that give the coefficient the carriers' own sign, and leave the Fermi level within 0.5 eV of the gap.", "Doping only moves the Fermi level in the static crystal's bands, which is crude at 10²¹ per cm³. Phonon drag and polarons are left out, and whether the crystal can be so doped or so heated isn't calculated.", "The remaining notes are on the crystal's structure and ground state.", "In a wide-gap oxide of Ti, V, Nb, Ta, Mo or W, the gap in r²SCAN is typically 0 to 15% below the measured edge of absorption, by our tests."], "structure": {"cell": {"a": 8.781, "c": 22.522}, "sites": [["Hf", "6a", 0, 0, -0.0016], ["Nb", "6a", 0, 0, 0.2155], ["P", "18b", 0.0564, 0.3813, 0.2745], ["O", "18b", 0.0231, 0.1967, 0.5534], ["O", "18b", 0.0439, 0.2003, 0.2647], ["O", "18b", 0.1453, 0.4602, 0.6179], ["O", "18b", 0.1739, 0.4665, 0.3295]], "relaxed_in": "r²SCAN", "starting_structure": "a calculated one from the Materials Project"}, "values": {"net_doping_per_cm3": [1e+18, 1e+19, 1e+20, 1e+21], "seebeck_coefficient_microvolt_per_K": {"300 K": [-716, -518, -319, -116], "600 K": [-754, -556, -357, -153], "900 K": [-779, -581, -382, -180]}, "seebeck_coefficient_with_scattering_by_density_of_states_microvolt_per_K": {"300 K": [-690, -492, -295, -102], "600 K": [-742, -543, -344, -143], "900 K": [-770, -572, -373, -171]}, "seebeck_coefficient_by_axis_microvolt_per_K": {"a": {"300 K": [-714, -516, -317, -115], "600 K": [-753, -554, -356, -152], "900 K": [-778, -580, -381, -179]}, "c": {"300 K": [-719, -520, -322, -119], "600 K": [-756, -558, -359, -155], "900 K": [-781, -582, -383, -182]}}, "conductivity_over_relaxation_time_1e18_per_ohm_m_s": {"300 K": [0.008, 0.08, 0.79, 6.7], "600 K": [0.0049, 0.049, 0.48, 4.1], "900 K": [0.0032, 0.032, 0.31, 2.8]}, "conductivity_over_relaxation_time_by_axis_1e18_per_ohm_m_s": {"a": {"300 K": [0.0078, 0.078, 0.77, 6.5], "600 K": [0.0047, 0.047, 0.46, 4.0], "900 K": [0.0031, 0.031, 0.3, 2.6]}, "c": {"300 K": [0.0084, 0.084, 0.83, 7.2], "600 K": [0.0052, 0.052, 0.52, 4.5], "900 K": [0.0035, 0.034, 0.34, 3.0]}}, "fermi_level_above_the_conduction_band_bottom_eV": {"300 K": [-0.17, -0.1, -0.04, 0.03], "600 K": [-0.38, -0.26, -0.14, -0.01], "900 K": [-0.61, -0.43, -0.25, -0.06]}, "conductivity_mass_in_electron_masses": {"300 K": [3.5, 3.5, 3.6, 4.2], "600 K": [5.8, 5.8, 5.9, 6.8], "900 K": [8.8, 8.9, 9.0, 10]}, "seebeck_mass_in_electron_masses": {"300 K": [5.6, 5.6, 5.5, 4.3], "600 K": [3.8, 3.8, 3.7, 3.2], "900 K": [3.0, 3.0, 3.0, 2.7]}, "highest_power_factor_over_relaxation_time_1e10_W_per_m_K2_s": {"300 K": 12, "600 K": 11, "900 K": 9.1}, "doping_at_that_power_factor_per_cm3": {"300 K": 4e+20, "600 K": 6e+20, "900 K": 8e+20}, "seebeck_coefficient_at_that_power_factor_microvolt_per_K": {"300 K": -188, "600 K": -198, "900 K": -201}, "gap_of_these_bands_eV": 4.67}, "ground_state": {"method": "r²SCAN", "program": "dft", "energy_above_hull_meV_per_atom": 0, "magnetic_order": "none"}, "notes_on_the_results": {"notes": ["The bands are r²SCAN's, corrected by a fit to HSE06's own levels at 34 k-points. Near the edges the fit misses a point that is left out of it by about 1 meV, on average.", "The bands have a gap of 4.67 eV, against a gap of 3.57 eV in r²SCAN with spin–orbit coupling.", "Within 0.3 eV of their bottom, the conduction bands have minima at the zone-boundary point k = (0, 0.5, 1) (one valley, in one spin–orbit branch), at the zone-boundary point k = (0, 0.5, 1) (3 valleys, in one spin–orbit branch), at Γ (one valley, shared by 3 bands of one spin, 0.01 eV higher), at Γ (one valley, 0.12 eV higher) and further off at other points. Here k is in the reciprocal axes of the conventional cell. Valleys with a barrier of under 15 meV between them count as one. Where the coupling parts the spins, a valley that is named for a point may lie beside it."]}, "run_times": {"this_property": ["r²SCAN+SOC single point with band energies, 4 runs (34 atoms, 25 k-points): from 43 s (bands at 4 k-points) to 1.8 min (bands at 37 k-points) on 16 vCPUs (Intel Xeon), summing to 5.1 min.", "Gaussian-process model of a hybrid's correction to the bands, 3 runs: 2 to 3 s each on 4 vCPUs (Intel Xeon), summing to 7 s.", "HSE06+SOC single point with band energies, 5 runs (34 atoms, 2×2×2 k-mesh, bands at 6 k-points, light settings): 5.0 to 8.0 min each on 32 vCPUs (Intel Xeon), summing to 30 min.", "BoltzTraP2, band interpolation and Boltzmann transport (34 atoms, 44 bands, 41 irreducible k-points): 8 s on 4 vCPUs (Intel Xeon).", "BoltzTraP2, band interpolation and search for valleys (34 atoms, 44 bands, 41 irreducible k-points): 4 s on 4 vCPUs (Intel Xeon).", "Together these used 17 vCPU-hours."]}}